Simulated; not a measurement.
{"formula": "Mn3Pt4Ga", "space_group": "I4/mmm", "property": "relaxed structure and formation energy", "method": {"name": "r²SCAN", "program": "our DFT code", "known_error": "On magnetic metals in our tests, it missed measured formation enthalpies by 0.08 eV per atom and volumes by 2% on average. Its competing phases and elements may have used any of our builds. Put on one zero, their energies agreed within 0.13 meV per atom in nine of ten, but about one magnetic run in fifty ended in another state."}, "notes": ["A learned potential took the relaxation's first steps, and DFT finished it. No distortion of lower symmetry was looked for, except any that an order of spins or orbitals brings, so the crystal may be unstable against one.", "The values with spin–orbit coupling rest on a further run, with no atom moved and the spins started along c. All the others leave it out. In our tests on six compounds, our DFT code and VASP differed by 0.01 eV per atom on average in the coupling's effect on the formation energy.", "The hull is built from a list of measured and predicted phases of these elements, in the same method. Most of those were relaxed by a learned potential and then loosely by DFT, which in a few left the potential's cell as it was.", "In our tests the cohesive energies of 22 transition metals missed by 0.4 eV per atom on average, and a compound carries its elements' errors in proportion.", "The states at the Fermi level are averaged over about 0.1 eV.", "A label such as Mn1 counts that element's sites, in the structure's order.", "The formation energy is relative to antiferromagnetic δ-Mn (lower in r²SCAN than its usual form), fcc Pt and α-Ga.", "Our list of phases has no other structure of this formula, so none was compared.", "r²SCAN can give a metal moments that are too large, or that the real one lacks, and can choose the wrong order.", "r²SCAN's large moments on Mn made several metals' volumes over 5% too large in our tests."], "caution": "Some of these results are doubtful; see the notes after them.", "values": {"formation_energy_eV_per_atom": -0.73, "energy_above_hull_meV_per_atom": 17, "cohesive_energy_eV_per_atom": 5.14, "band_gap_eV": 0.0, "states_at_fermi_level_per_eV_per_atom": 0.19, "unenhanced_sommerfeld_coefficient_mJ_per_K2_per_mol_of_atoms": 0.44, "density_g_per_cm3": 14.29, "volume_Å3_per_atom": 14.74, "magnetic_order": "antiferromagnetic", "kind_of_order_is_decided_in_this_method": false, "net_moment_μB_per_formula_unit": 0.0, "formation_energy_with_spin_orbit_eV_per_atom": -0.704, "band_gap_with_spin_orbit_eV": 0.0, "states_at_fermi_level_with_spin_orbit_per_eV_per_atom": 0.2, "dimensions_of_bonding": 3, "is_polar": false, "nearest_neighbours_Å": {"Mn–Pt": 2.68, "Pt–Ga": 2.68}, "neighbours": {"Mn1": "8 Pt at 2.68 Å and 4 Ga at 2.86 Å [cuboctahedron]", "Mn2": "8 Pt at 2.73 Å and 4 Mn at 2.86 Å [cuboctahedron]", "Pt": "6 Mn (2 at 2.68 and 4 at 2.73 Å), 2 Ga at 2.68 Å and 4 Pt at 2.86 Å [cuboctahedron]", "Ga": "8 Pt at 2.68 Å and 4 Mn at 2.86 Å [cuboctahedron]"}, "lowest_mixture_of_other_formulas": [{"formula": "MnPt", "space_group": "P4/mmm", "share_of_atoms": 0.75, "formation_energy_eV_per_atom": -0.76, "structure_is_from": "the Materials Project"}, {"formula": "PtGa", "space_group": "P6_3/mmc", "share_of_atoms": 0.25, "formation_energy_eV_per_atom": -0.708, "structure_is_from": "Alexandria"}], "energy_above_that_mixture_meV_per_atom": 17}, "structure": {"cell": {"a": 4.049, "c": 14.39}, "sites": [["Mn", "2a", 0, 0, 0], ["Mn", "4e", 0, 0, 0.2498], ["Pt", "8g", 0, 0.5, 0.1226], ["Ga", "2b", 0, 0, 0.5]], "relaxed_in": "r²SCAN", "before_relaxation": {"source": "a calculated one from the Alexandria database", "space_group": "I4/mmm", "cell": {"a": 4.075, "c": 14.425}, "sites": [["Mn", "2a", 0, 0, 0], ["Mn", "4e", 0, 0, 0.2511], ["Pt", "8g", 0, 0.5, 0.1231], ["Ga", "2b", 0, 0, 0.5]]}}, "notes_on_the_results": {"notes": ["The magnetic order is undecided, since the lowest states are too close to rank with confidence.", "In its magnetic order, a distortion strains the crystal by up to 0.4%, which is averaged out in the structure that is given.", "Its electrons could fill whole bands, but these overlap the next by at least 1.31 eV."]}, "run_times": {"relaxation_and_ground_state": ["The learned potential PET-OMat, first guess at the structure, which DFT may not use (8 atoms): 11 s on 4 vCPUs (AMD EPYC).", "Our DFT code, r²SCAN single point, 8 runs (spin-polarised): from 10 s (8 atoms, 72 k-points) to 37 s (8 atoms, 800 k-points) on 4 vCPUs (AMD EPYC), summing to 2.5 min.", "Our DFT code, r²SCAN single point, 6 runs (16 atoms, spin-polarised): from 10 s (144 k-points, light settings) to 27 s (400 k-points) on 16 vCPUs (AMD EPYC), summing to 89 s.", "Our DFT code, r²SCAN relaxation, 6 runs (spin-polarised): from 13 s (8 atoms, 800 k-points, 4 steps) to 40 s (16 atoms, 400 k-points, 4 steps) on 16 vCPUs (AMD EPYC), summing to 2.2 min.", "Our DFT code, r²SCAN single point with band energies (16 atoms, 400 k-points, bands at 173 k-points, spin-polarised): 51 s on 16 vCPUs (AMD EPYC).", "Our DFT code, r²SCAN single point with density of states (16 atoms, 90 k-points, 720-point k-mesh for the density of states, spin-polarised): 31 s on 16 vCPUs (AMD EPYC).", "Our DFT code, r²SCAN+SOC single point with density of states (16 atoms, 90 k-points, 720-point k-mesh for the density of states): 76 s on 16 vCPUs (AMD EPYC).", "Together these used 1.9 vCPU-hours."]}}